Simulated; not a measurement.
{"formula": "Ca3Sb4", "space_group": "Fdd2", "property": "plasma frequency and Fermi velocity", "method": {"name": "r²SCAN+rVV10", "program": "The DFT code and BoltzTraP2 26.3.1", "known_error": "In our tests on 28 metals, its plasma frequencies missed the measured ones by 13% in the median and were mostly too high, most of all in the magnets Fe and FeSn, at 1.7 and 2.6 times the measured."}, "notes": ["BoltzTraP2 interpolated the bands from 1781 irreducible k-points. The sums over the Fermi surface are at 300 K, without spin–orbit coupling. The plasma frequency is Drude's, unscreened. All electrons are taken to have one mean free path λ, which isn't calculated. Correlations that make electrons heavier are left out."], "caution": "Some of these results are doubtful; see the notes after them.", "values": {"plasma_frequency_eV": 1.28, "rms_fermi_velocity_1e5_m_per_s": 2.58, "resistivity_times_mean_free_path_1e-16_ohm_m2": 90.1, "lowest_plasma_frequency_eV": 0.39, "highest_plasma_frequency_eV": 1.78, "resistivity_times_mean_free_path_along_best_axis_1e-16_ohm_m2": 46.0, "resistivity_times_mean_free_path_along_worst_axis_1e-16_ohm_m2": 580}, "structure": {"cell": {"a": 15.483, "b": 17.944, "c": 5.968}, "sites": [["Ca", "8a", 0, 0, 0], ["Ca", "16b", 0.0118, 0.1759, 0.3489], ["Sb", "16b", 0.08, 0.3451, 0.3481], ["Sb", "16b", 0.0878, 0.4703, 0.0126]], "relaxed_in": "r²SCAN+rVV10", "starting_structure": "a calculated one, made by putting other elements into a structure from the Materials Project or the Crystallography Open Database and relaxing it with the learned potential PET-OMat"}, "ground_state": {"method": "r²SCAN+rVV10", "program": "dft", "energy_above_hull_meV_per_atom": 29, "magnetic_order": "none"}, "notes_on_the_results": {"notes": ["The plasma frequency is 1.78 eV along c, 1.28 along b and 0.39 along a, with a root mean square of 1.28. On their own k-mesh, these sums have 0.28 states per eV and atom at the Fermi level.", "The resistivity times λ is 46.0 × 10⁻¹⁶ Ω m² along c, 102 along b and 580 along a, with a harmonic mean of 90.1.", "In this method it has few carriers, whose number rests on a slight overlap of the bands, so these figures are only rough."]}, "run_times": {"this_property": ["r²SCAN+rVV10 single point with band energies, 9 runs (14 atoms, 160 k-points): from 21 s (bands at 44 k-points) to 3.2 min (bands at 1,781 k-points) on 16 vCPUs (AMD EPYC), summing to 10 min.", "BoltzTraP2, band interpolation and Boltzmann transport, 5 runs (14 atoms, 4 bands): from 3 s (44 irreducible k-points) to 17 s (1,781 irreducible k-points) on 4 vCPUs (Intel Xeon), summing to 31 s.", "Together these used 2.7 vCPU-hours."]}}